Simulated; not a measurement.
{"formula": "Rh3S4", "space_group": "C2/m", "property": "plasma frequency and Fermi velocity", "method": {"name": "r²SCAN", "program": "The DFT code and BoltzTraP2 26.3.1", "known_error": "In our tests on 28 metals, its plasma frequencies missed the measured ones by 13% in the median and were mostly too high, most of all in the magnets Fe and FeSn, at 1.7 and 2.6 times the measured."}, "notes": ["BoltzTraP2 interpolated the bands from 191 irreducible k-points. The sums over the Fermi surface are at 300 K, without spin–orbit coupling. The plasma frequency is Drude's, unscreened. All electrons are taken to have one mean free path λ, which isn't calculated. Correlations that make electrons heavier are left out."], "caution": "The crystal's structure or ground state is in some doubt; see the notes after the results.", "structure": {"cell": {"a": 10.415, "b": 10.812, "c": 6.264, "beta": 107.86}, "sites": [["Rh", "2a", 0, 0, 0], ["Rh", "4h", 0, 0.1604, 0.5], ["Rh", "4i", 0.3504, 0, 0.5535], ["Rh", "8j", 0.1372, 0.3539, 0.0498], ["S", "4i", 0.1181, 0, 0.3888], ["S", "4i", 0.4158, 0, 0.2266], ["S", "8j", 0.126, 0.1583, 0.886], ["S", "8j", 0.1498, 0.2907, 0.3997]], "relaxed_in": "r²SCAN", "starting_structure": "a calculated one from the Materials Project"}, "values": {"plasma_frequency_eV": 1.43, "rms_fermi_velocity_1e5_m_per_s": 2.46, "resistivity_times_mean_free_path_1e-16_ohm_m2": 64.9, "lowest_plasma_frequency_eV": 1.11, "highest_plasma_frequency_eV": 1.68, "resistivity_times_mean_free_path_along_best_axis_1e-16_ohm_m2": 48.9, "resistivity_times_mean_free_path_along_worst_axis_1e-16_ohm_m2": 87.9}, "ground_state": {"method": "r²SCAN", "program": "dft", "energy_above_hull_meV_per_atom": 0, "magnetic_order": "none"}, "notes_on_the_results": {"notes": ["The plasma frequency is 1.68 eV at 10° from c, 1.43 at 10° from the normal to the bc plane and 1.11 along b, with a root mean square of 1.43. On their own k-mesh, these sums have 0.21 states per eV and atom at the Fermi level.", "The resistivity times λ is 48.9 × 10⁻¹⁶ Ω m² at 6° from c, 69.5 at 6° from the normal to the bc plane and 87.9 along b, with a harmonic mean of 64.9.", "The remaining notes are on the crystal's structure and ground state.", "Learned potentials relaxed some other structures of this formula and put them higher, and DFT didn't calculate them, so one may still be lower."]}, "run_times": {"this_property": ["r²SCAN single point with band energies, 3 runs (21 atoms, 144 k-points): from 19 s (bands at 76 k-points) to 34 s (bands at 320 k-points) on 16 vCPUs (AMD EPYC), summing to 78 s.", "BoltzTraP2, band interpolation and Boltzmann transport, 2 runs (21 atoms, 4 bands): 2 s (76 irreducible k-points) and 2 s (191 irreducible k-points) on 4 vCPUs (AMD EPYC).", "Together these used 21 vCPU-minutes."]}}